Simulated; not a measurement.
{"formula": "Mn2Co2Pd2GaAl", "space_group": "P-4m2", "property": "plasma frequency and Fermi velocity", "method": {"name": "r²SCAN", "program": "The DFT code and BoltzTraP2 26.3.1", "known_error": "In our tests on 28 metals, its plasma frequencies missed the measured ones by 13% in the median and were mostly too high, most of all in the magnets Fe and FeSn, at 1.7 and 2.6 times the measured."}, "notes": ["BoltzTraP2 interpolated the bands from 1152 irreducible k-points. The sums over the Fermi surface are at 300 K, without spin–orbit coupling. The plasma frequency is Drude's, unscreened. All electrons are taken to have one mean free path λ, which isn't calculated. Correlations that make electrons heavier are left out.", "These are the figures of the magnetic order that is given, and can change much with that order.", "The remaining notes are on the crystal's structure and ground state.", "r²SCAN puts the magnetic metals Cr, Fe and Co too low in energy beside many of their compounds, so one that has been made can seem unstable, most of all where that element is among its competing phases.", "r²SCAN can give a metal moments that are too large, or that the real one lacks, and can choose the wrong order."], "structure": {"cell": {"a": 4.217, "c": 5.951}, "sites": [["Mn", "1a", 0, 0, 0], ["Mn", "1c", 0.5, 0.5, 0.5], ["Co", "2g", 0, 0.5, 0.2497], ["Pd", "2g", 0, 0.5, 0.7478], ["Ga", "1b", 0.5, 0.5, 0], ["Al", "1d", 0, 0, 0.5]], "relaxed_in": "r²SCAN", "starting_structure": "a calculated one from the Open Quantum Materials Database"}, "values": {"plasma_frequency_eV": 5.68, "rms_fermi_velocity_1e5_m_per_s": 8.16, "resistivity_times_mean_free_path_1e-16_ohm_m2": 13.4, "lowest_plasma_frequency_eV": 5.67, "highest_plasma_frequency_eV": 5.69, "resistivity_times_mean_free_path_along_best_axis_1e-16_ohm_m2": 13.3, "resistivity_times_mean_free_path_along_worst_axis_1e-16_ohm_m2": 13.6, "spin_polarisation_of_current_percent": 92}, "ground_state": {"method": "r²SCAN", "program": "dft", "energy_above_hull_meV_per_atom": 18, "magnetic_order": "ferromagnetic"}, "notes_on_the_results": {"notes": ["The plasma frequency is 5.69 eV in the ab plane and 5.67 along c, with a root mean square of 5.68.", "The resistivity times λ is 13.3 × 10⁻¹⁶ Ω m² in the ab plane and 13.6 along c, with a harmonic mean of 13.4.", "The mean plasma frequency is 5.56 eV for the majority spin and 1.16 eV for the minority spin, which add in squares. In these sums the two spins have 0.18 and 0.07 states per eV and atom, with root-mean-square velocities of 9.42 and 3.14 × 10⁵ m/s. With one relaxation time, the current's spin polarisation is 92%, in favour of the majority spin."]}, "run_times": {"this_property": ["r²SCAN single point with band energies, 9 runs (8 atoms, 810 k-points, spin-polarised): from 18 s (bands at 84 k-points) to 31 s (bands at 320 k-points) on 16 vCPUs (AMD EPYC), summing to 4.0 min.", "BoltzTraP2, band interpolation and Boltzmann transport, 4 runs (8 atoms): from 20 s (11 bands, 84 irreducible k-points) to 30 s (11 bands, 1,152 irreducible k-points) on 4 vCPUs (AMD EPYC), summing to 92 s.", "Together these used 71 vCPU-minutes."]}}